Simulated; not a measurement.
{"formula": "V6GeSb", "space_group": "Pm-3", "property": "Mössbauer parameters", "of": {"nucleus": "121Sb"}, "method": {"name": "r²SCAN", "program": "dft", "known_error": "In our tests its isomer shifts missed 16 measured ones by 0.5 mm/s on average, and its quadrupole couplings missed 83 measured ones of various elements, three of them Sb's, by 10% in the median."}, "notes": ["The parameters are for atoms at rest. Velocities are for the γ ray of 37.13 keV.", "The isomer shift is against InSb, from the density at the nucleus by a straight line that is fitted to the measured shifts of 16 sites. In our tests that line put InSb itself at +0.47 mm/s, and not at zero. How well it ranks similar crystals hasn't been tested.", "The values leave out spin–orbit coupling."], "values": {"sites": {"Sb": {"isomer_shift_mm_per_s": 3.48, "quadrupole_coupling_mm_per_s": 0}}}, "structure": {"cell": {"a": 4.826}, "sites": [["V", "6f", 0.2405, 0, 0.5], ["Ge", "1a", 0, 0, 0], ["Sb", "1b", 0.5, 0.5, 0.5]], "relaxed_in": "r²SCAN", "starting_structure": "a calculated one, made by putting other elements into a structure from the Materials Project or the Crystallography Open Database and relaxing it with the learned potential PET-OMat"}, "ground_state": {"method": "r²SCAN", "program": "dft", "energy_above_hull_meV_per_atom": 16, "magnetic_order": "none"}, "notes_on_the_results": {"notes": ["By Löwdin's projections, Sb's valence shell holds 1.43 s and 3.81 p electrons. These counts move charge from anions to cations, so they compare only between sites with like neighbours, and to about 0.03 electron. In a few test crystals an s electron was worth about −19 mm/s of shift, and a p electron +1."]}, "run_times": {"this_property": ["r²SCAN single point with electric field gradients (8 atoms, 3,456 k-points): 9 s on 16 vCPUs (AMD EPYC).", "r²SCAN single point with electric field gradients (8 atoms, 13×13×13 k-mesh): 15 s on 4 vCPUs (AMD EPYC).", "r²SCAN single point (8 atoms, 864 k-points): 12 s on 4 vCPUs (AMD EPYC).", "Together these used 4.2 vCPU-minutes."]}}